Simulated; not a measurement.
{"formula": "PtAg15", "space_group": "P-6m2", "property": "orbital make-up of the electronic states", "method": {"name": "r²SCAN, with Löwdin's projections of the states", "program": "our DFT code", "known_error": "In our tests on 61 crystals, our DFT code and VASP agreed within 0.05 eV on a centre and 1 point on a share nine times in ten, but another choice of orbitals often changes a share by 10 to 60% of itself, and typically moves a centre by 0.1 eV, or by 0.3 for an early metal's d and 0.7 for a metal's p."}, "notes": ["Our DFT code projects the states on free atoms' orbitals, made orthogonal by Löwdin's method, and our own script averages over energy, so counts and shares are approximate.", "A shell's centre is the mean energy of the middle 80% of its filled states, over all its element's atoms, and its marks are the means around their 10% and 90% points. Its count includes its share of the bonds, so a formally empty shell has one too.", "Energies are from the Fermi level, and states are counted down to −12 eV. A shell may have gaps between its marks, so its centre is a mean and needn't be a level. Weight in a distant band can pull a mark far out, and the centre too.", "Densities of states are of both spins, and are converged to about 5%, except beside narrow peaks and in dips. Those at the Fermi level are averaged over about 0.1 eV, so beside a steep edge they take in its tail.", "These states are calculated without spin–orbit coupling, which would split Pt 5d."], "caution": "Some of these results are doubtful; see the notes after them.", "values": {"filled_shells": {"Pt 5d": {"electrons_per_atom": 9.3, "centre_eV": -2.3, "lower_mark_eV": -5.1, "upper_mark_eV": -1.2}, "Ag 4d": {"electrons_per_atom": 9.9, "centre_eV": -4.68, "lower_mark_eV": -6.1, "upper_mark_eV": -3.3}}, "states_at_the_fermi_level_per_eV_per_atom": 0.28, "mean_states_per_eV_per_atom_in_ranges_from_the_fermi_level": {"−1.5 to 0 eV": 0.28, "−0.3 to 0 eV": 0.29, "0 to 0.3 eV": 0.25, "0 to 1.5 eV": 0.25}, "shares_at_the_fermi_level_percent": {"Ag 4d": 14, "Pt 5d": 7, "the rest": 79}, "states_at_the_fermi_level_per_eV_per_atom_of_its_element": {"Pt 5d": 0.32, "Ag 4d": 0.042}}, "structure": {"cell": {"a": 5.776, "c": 9.49}, "sites": [["Pt", "1a", 0, 0, 0], ["Ag", "1b", 0, 0, 0.5], ["Ag", "2h", "1/3", "2/3", 0.252], ["Ag", "3j", 0.4994, 0.5006, 0], ["Ag", "3k", 0.5008, 0.4992, 0.5], ["Ag", "6n", 0.8343, 0.1657, 0.2479]], "relaxed_in": "r²SCAN", "starting_structure": "a calculated one from the Alexandria database"}, "ground_state": {"method": "r²SCAN", "program": "our DFT code", "energy_above_hull_meV_per_atom": 7, "magnetic_order": "none"}, "notes_on_the_results": {"notes": ["Within 1.5 eV of the Fermi level the density of states, per eV and atom and averaged over about 0.1 eV, is highest (0.43) at the lower end of that range. Within 1.5 eV of the Fermi level it is lowest (0.19) at +0.35 eV.", "The rest of the states lies in shells that aren't named, such as most elements' outer s, or in no orbital, as between the atoms. At the Fermi level it is so large that the named shells are a poor description. Most metals' empty p shells aren't projected on, so their neighbours' counts and shares take in part of that weight."]}, "run_times": {"this_property": ["Our DFT code, r²SCAN single point with density of states (16 atoms, 196 k-points, 1,183-point k-mesh for the density of states): 35 s on 16 vCPUs (AMD EPYC)."]}}